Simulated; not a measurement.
{"formula": "CaC2O4", "space_group": "Pmna", "property": "Seebeck coefficient against doping and temperature", "of": {"carriers": "holes"}, "method": {"name": "Boltzmann equation at a constant relaxation time, on r²SCAN's bands with spin–orbit coupling", "program": "The DFT code and BoltzTraP2 26.3.1", "known_error": "In our only tests with gaps over 1 eV in r²SCAN, on three oxides and TiCoSb, whose gaps reach 2.2 eV, it fell short of all 14 measured coefficients, typically by a third. Our checks add no k-points between the lines that a note describes, so a value can occasionally be off by several times what they show, above all where many bands cross near an edge, as in a supercell."}, "notes": ["Each mass is that of one parabolic band with as many holes and the same conductivity or Seebeck coefficient.", "The values without an axis are for grains of all orientations side by side.", "While one sign of carrier conducts, the coefficient depends on how the relaxation time changes with energy, and not on its length. The second set of values has scattering in proportion to the density of states, which in doped crystals missed measurements by more, nearly always falling short, and sometimes had the wrong sign.", "The highest power factor is sought among the dopings of 10¹⁷ to 10²¹ per cm³ that give the coefficient the carriers' own sign, and leave the Fermi level within 0.5 eV of the gap.", "Doping only moves the Fermi level in the static crystal's bands, which is crude at 10²¹ per cm³. Phonon drag and polarons are left out, and whether the crystal can be so doped or so heated isn't calculated.", "The remaining notes are on the crystal's structure and ground state.", "The gap in r²SCAN is typically 20 to 30% too narrow, by our tests."], "caution": "Some of these results are doubtful; see the notes after them.", "structure": {"cell": {"a": 7.375, "b": 6.198, "c": 9.56}, "sites": [["Ca", "4h", 0, 0.0911, 0.1797], ["C", "4e", 0.3943, 0, 0], ["C", "4h", 0, 0.4335, 0.9307], ["O", "4h", 0, 0.2311, 0.9459], ["O", "4h", 0, 0.4667, 0.182], ["O", "8i", 0.1815, 0.0502, 0.3872]], "relaxed_in": "r²SCAN", "starting_structure": "a calculated one from the Materials Project"}, "values": {"net_doping_per_cm3": [1e+18, 1e+19, 1e+20, 1e+21], "seebeck_coefficient_microvolt_per_K": {"300 K": [744, 546, 348, 149], "600 K": [772, 573, 374, 169], "900 K": [789, 590, 392, 188]}, "seebeck_coefficient_with_scattering_by_density_of_states_microvolt_per_K": {"300 K": [702, 504, 306, 115], "600 K": [753, 555, 356, 153], "900 K": [784, 585, 386, 186]}, "seebeck_coefficient_by_axis_microvolt_per_K": {"a": {"300 K": [720, 522, 324, 125], "600 K": [761, 563, 364, 160], "900 K": [813, 615, 417, 222]}, "b": {"300 K": [753, 554, 356, 156], "600 K": [775, 577, 378, 172], "900 K": [788, 590, 390, 186]}, "c": {"300 K": [null, null, null, null], "600 K": [null, null, null, null], "900 K": [null, null, null, null]}}, "conductivity_over_relaxation_time_1e18_per_ohm_m_s": {"300 K": [0.002, 0.02, 0.2, 1.7], "600 K": [0.0011, 0.011, 0.11, 0.94], "900 K": [0.00074, 0.0074, 0.073, 0.65]}, "conductivity_over_relaxation_time_by_axis_1e18_per_ohm_m_s": {"a": {"300 K": [0.0008, 0.008, 0.078, 0.6], "600 K": [0.00038, 0.0038, 0.037, 0.32], "900 K": [0.00026, 0.0026, 0.026, 0.23]}, "b": {"300 K": [0.0039, 0.039, 0.38, 3.4], "600 K": [0.0022, 0.022, 0.22, 2.0], "900 K": [0.0015, 0.015, 0.15, 1.4]}, "c": {"300 K": [null, null, null, null], "600 K": [null, null, null, null], "900 K": [null, null, null, null]}}, "fermi_level_below_the_valence_band_top_eV": {"300 K": [-0.17, -0.11, -0.05, 0.01], "600 K": [-0.4, -0.28, -0.16, -0.03], "900 K": [-0.63, -0.45, -0.27, -0.09]}, "conductivity_mass_in_electron_masses": {"300 K": [14, 14, 14, 17], "600 K": [26, 26, 26, 30], "900 K": [38, 38, 39, 43]}, "seebeck_mass_in_electron_masses": {"300 K": [7.0, 7.0, 6.9, 6.0], "600 K": [4.3, 4.3, 4.3, 3.6], "900 K": [3.3, 3.3, 3.2, 2.9]}, "highest_power_factor_over_relaxation_time_1e10_W_per_m_K2_s": {"300 K": 4.0, "600 K": 2.8, "900 K": 2.3}, "doping_at_that_power_factor_per_cm3": {"300 K": 6e+20, "600 K": 7e+20, "900 K": 9e+20}, "seebeck_coefficient_at_that_power_factor_microvolt_per_K": {"300 K": 192, "600 K": 201, "900 K": 202}, "gap_of_these_bands_eV": 3.59}, "ground_state": {"method": "r²SCAN", "program": "dft", "energy_above_hull_meV_per_atom": 70, "magnetic_order": "none"}, "notes_on_the_results": {"notes": ["The holes are so heavy that they may hop rather than move in bands, which the calculation assumes.", "The bands have a gap of 3.59 eV, against a gap of 3.59 eV without spin–orbit coupling.", "Within 0.3 eV of their top, the valence bands have maxima at Γ (one valley) and at the zone-boundary point k = (0.5, 0, 0.5) (one valley, 0.04 eV lower). Here k is in the reciprocal axes of the conventional cell. Valleys with a barrier of under 15 meV between them count as one. Where two bands cross, the interpolation can make the crossing look like a valley.", "The sums count the calculated bands' states within 1.2 eV of the band edges, with BoltzTraP2's limit on the Fermi function's argument (fd._FD_XMAX) set to 60. For the second set, our script finds the mean squared velocity at each energy in bins of 0.005 meV, on up to eight randomly shifted k-meshes.", "BoltzTraP2 interpolated the bands from 397 k-points that symmetry leaves distinct, and misses further points near the edges by about 1 meV. The crystal's lattice planes lie up to 9.6 Å apart, so each k-point near a band edge was put on a line of 12 across the zone, at right angles to those planes. As a check, the sums were repeated with lines of half as many, and with a Fourier series that is smoother from one line to the next, each time with other random shifts. That changes the given tables of Seebeck coefficients and conductivities by 4% or less, with a coefficient's size taken as at least 86 μV/K and at most 500. Any that it changes by over 5%, or doesn't give, is null, as is an axis's coefficient wherever its conductivity is. So is any mass or power factor that rests on one, or itself changes by over 10%, or whose best doping isn't settled.", "The remaining notes are on the crystal's structure and ground state.", "The crystal's relaxation began in space group P2/m with 28 atoms in the primitive cell, and ended within 0.03 Å of the higher symmetry of space group Pmna.", "Learned potentials relaxed some other structures of this formula and put them higher, and DFT didn't calculate them, so one may still be lower."]}, "run_times": {"this_property": ["r²SCAN+SOC single point with band energies, 2 runs (28 atoms, 24 k-points): 38 s (bands at 32 k-points) and 2.0 min (bands at 138 k-points) on 16 vCPUs (AMD EPYC).", "r²SCAN+SOC single point with band energies, 2 runs (28 atoms, 24 k-points): 3.6 min (bands at 137 k-points) and 5.8 min (bands at 136 k-points) on 16 vCPUs (Intel Xeon).", "BoltzTraP2, band interpolation and Boltzmann transport, 3 runs (28 atoms, 14 bands): from 13 s to 17 s (both of those: 397 irreducible k-points) on 4 vCPUs (AMD EPYC), summing to 44 s.", "BoltzTraP2, band interpolation and search for valleys (28 atoms, 14 bands, 130 irreducible k-points): 3 s on 4 vCPUs (AMD EPYC).", "Together these used 3.3 vCPU-hours."]}}